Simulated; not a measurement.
{"subject": "a clean grain boundary", "material": "Mo (bcc)", "boundary": "Σ51 (1 1 10)[1-10] symmetric tilt boundary", "method": "Plane-wave PAW DFT in our DFT code, at 0 K, without vibrations or spin–orbit coupling. The cell is a periodic bicrystal of 160 atoms, with two equivalent boundaries about 13 Å apart. r²SCAN relaxed its atoms (to 0.01 eV/Å, from a shaken start in place of the program's test for saddles) and its third vector, with the other two held at r²SCAN's bulk lattice. The boundary's energy is the bicrystal's excess over the perfect crystal, on the same k-points in the plane. The work of separation is the energy to part one boundary into two faces in the same repeat, so it has no plastic work and no larger reconstruction. The faces are as the cut leaves them, and may keep part of the boundary. r²SCAN relaxed the faces on a coarser mesh, and their energy is on the bicrystal's. The values in PBEsol and RPBE are single points on r²SCAN's structures, scaled evenly to each method's own bulk volume. The bicrystal's mesh has 32 k-points, a Gaussian smearing of 0.15 eV is extrapolated to none, and the smooth cutoff's middle is 450 eV in r²SCAN, 450 eV in PBEsol and 450 eV in RPBE. The search for lower electronic states was on for these energies.", "search": "Potentials only proposed the structures. 4,270 trials, many with annealing, varied the grains' slide and the boundary's number of atoms, in repeats of up to 2 coincidence cells. Most ran on the learned potential NEP89, and the learned potential PET-MAD ranked the best. The first two searches, which were independent, ended on the same energy. r²SCAN relaxed 7 candidates, and this is the lowest that ended soundly, or the simplest within 0.003 J/m² plus 0.7% of it. The cut is the weakest that the potential found among 122 flat and wavy ones, with the two weakest compared in r²SCAN.", "lab_check": "This sort missed its lab check, of clean boundaries in metals. The median of three of our higher-energy boundaries stood for a polycrystal. The energies were measured hot, and ours are at 0 K. Works of separation are unchecked.", "our_tests": "These are of samples from all our crystals. Of 62 boundaries searched again, about three times as long and from other seeds, 4 fell by 3 to 5% in energy and no other by over 1%. In 30, grains 1.7 times as thick changed the energy by 1.3% on average (at most 6.5%), and the excess volume by 0.03 Å (10% of its mean). Relaxing 13 again, with no symmetry and the program's own tolerances and test for saddles, left 12 within 0.5%, while one grain of the other transformed. On six, VASP's r²SCAN was within 3% of our DFT code's in the work of separation, and in the energy within 4%, or 0.003 J/m² for a twin of 0.02.", "geometry": {"relation": "The upper grain is the lower one turned by 180° about the boundary's normal.", "disorientation_deg": 16.1, "lower_grain's_directions": {"x": "[1-10]", "y": "[55-1]"}, "r²SCAN_lattice_constants_A": [3.151, 3.151, 3.151], "in_series": ["symmetric tilt about [1-10], at 16.1° (the tilt angle, which is 0° on (001))"]}, "boundary_energy_J_m2": {"r²SCAN": 1.812, "PBEsol": 1.772, "RPBE": 1.624}, "work_of_separation_J_m2": {"r²SCAN": 5.12, "PBEsol": 5.41, "RPBE": 4.42}, "agreement": "The methods agree on the sign of the boundary's energy, and span 10% of r²SCAN's value. The methods agree on the sign of the work of separation, and span 19% of r²SCAN's value.", "r²SCAN_form": {"about": "A bond joins atoms within 3.8 Å. An atom is disturbed if its nearest shells, of twelve or more atoms, lie, as a root mean square, over a tenth of the shortest bond from their places in either grain. A hole's radius is the distance from its middle to the nearest nucleus. Counts are for one boundary.", "excess_volume_A3_per_A2": 0.17, "repeat_in_coincidence_cells": 2, "repeat's_area_A2": 100.3, "the_boundary's_plane_is": "a mirror", "disturbed_atoms_per_nm2": 27.9, "net_bonds_missing_per_nm2": 7.0, "bonds_cut_in_separation_per_nm2": 58.8, "shortest_distances_A": {"bicrystal": {"Mo–Mo": 2.39}, "bulk": {"Mo–Mo": 2.73}}, "roomiest_hole's_radius_A": {"bicrystal": 2.22, "bulk": 1.76}}, "r²SCAN_sites": {"about": "The 12 most disturbed of the boundary's unlike sites, and then the bulk's.", "columns": ["element", "height_over_the_boundary_A", "in_each_repeat", "bonds", "shortest_bond_A", "mean_bond_A", "voronoi_volume_A3", "bader_charge_e"], "rows": [["Mo", 0.0, 2, 13, 2.5, 3.02, 17.0, 0.0], ["Mo", 0.0, 1, 12, 2.63, 2.79, 14.9, -0.06], ["Mo", 1.19, 2, 13, 2.39, 2.94, 15.9, -0.04], ["Mo", 0.0, 2, 15, 2.5, 3.08, 17.9, 0.07], ["Mo", 2.5, 4, 13, 2.6, 2.91, 16.0, -0.05], ["Mo", 0.0, 1, 12, 2.62, 2.78, 14.7, -0.08], ["Mo", 1.47, 4, 13, 2.61, 2.85, 15.2, -0.05], ["Mo", 1.68, 2, 15, 2.76, 3.06, 18.3, 0.13], ["Mo", 3.97, 2, 13, 2.63, 2.9, 15.9, -0.04], ["Mo", 2.9, 2, 15, 2.63, 3.01, 16.3, 0.08], ["Mo", 0.0, 1, 14, 2.78, 2.95, 16.5, 0.01], ["Mo", 0.0, 1, 14, 2.76, 2.96, 16.4, 0.0], ["Mo", "bulk", null, 14, 2.73, 2.91, 15.6, 0.0]]}, "r²SCAN_other_forms": [{"repeat_in_coincidence_cells": 1, "boundary_energy_J_m2": 1.84, "excess_volume_A3_per_A2": 0.22}, {"repeat_in_coincidence_cells": 2, "boundary_energy_J_m2": 1.847, "excess_volume_A3_per_A2": 0.17}], "r²SCAN_structure": {"about": "The relaxed bicrystal, in Cartesian Å. One boundary lies at z = 12.65, and the other at about 0.", "cell": [[8.912, 0.0, 0.0], [0.0, 11.251, 0.0], [0.0, 0.0, 25.303]], "atoms": ["Mo 4.27 0.70 0.00", "Mo 6.85 0.69 0.00", "Mo 3.21 9.69 0.00", "Mo 1.11 7.47 0.00", "Mo 7.93 9.69 0.00", "Mo 7.79 5.26 0.00", "Mo 3.35 5.26 0.00", "Mo 5.57 3.06 0.00", "Mo 1.12 3.09 0.00", "Mo 5.57 7.52 0.00", "Mo 1.12 0.71 1.19", "Mo 7.81 2.95 1.46", "Mo 3.33 2.96 1.47", "Mo 5.57 5.18 1.56", "Mo 1.11 5.18 1.57", "Mo 7.78 7.38 1.64", "Mo 3.36 7.38 1.64", "Mo 5.57 9.71 1.68", "Mo 1.12 9.50 1.98", "Mo 7.78 0.48 2.49", "Mo 3.36 0.49 2.50", "Mo 5.57 2.70 2.90", "Mo 1.12 2.76 2.97", "Mo 7.79 4.99 3.11", "Mo 3.35 4.99 3.12", "Mo 5.57 7.21 3.23", "Mo 1.11 7.17 3.27", "Mo 7.79 9.35 3.51", "Mo 3.35 9.35 3.52", "Mo 5.57 0.30 3.97", "Mo 1.12 0.30 4.07", "Mo 7.79 2.53 4.44", "Mo 3.35 2.52 4.46", "Mo 5.57 4.74 4.65", "Mo 1.12 4.75 4.68", "Mo 7.79 6.96 4.85", "Mo 3.35 6.96 4.85", "Mo 5.57 9.16 5.09", "Mo 1.12 9.16 5.13", "Mo 7.79 0.11 5.54", "Mo 3.35 0.11 5.56", "Mo 5.57 2.31 5.98", "Mo 1.12 2.31 6.00", "Mo 7.79 4.52 6.22", "Mo 3.35 4.52 6.24", "Mo 5.57 6.74 6.42", "Mo 1.12 6.73 6.43", "Mo 7.80 8.94 6.66", "Mo 3.34 8.94 6.67", "Mo 5.56 11.15 7.09", "Mo 1.12 11.15 7.11", "Mo 7.80 2.09 7.52", "Mo 3.34 2.09 7.56", "Mo 5.56 4.29 7.80", "Mo 1.12 4.29 7.81", "Mo 7.80 6.50 7.97", "Mo 3.34 6.51 8.00", "Mo 5.56 8.73 8.19", "Mo 1.12 8.72 8.21", "Mo 7.79 10.95 8.58", "Mo 3.35 10.95 8.68", "Mo 5.57 1.90 9.13", "Mo 1.12 1.90 9.14", "Mo 7.80 4.08 9.38", "Mo 3.34 4.04 9.42", "Mo 5.56 6.27 9.53", "Mo 1.12 6.26 9.54", "Mo 7.80 8.49 9.68", "Mo 3.34 8.55 9.75", "Mo 5.55 10.76 10.15", "Mo 1.13 10.77 10.16", "Mo 7.80 1.75 10.67", "Mo 3.35 1.54 10.97", "Mo 5.55 3.88 11.01", "Mo 1.13 3.87 11.01", "Mo 7.80 6.07 11.08", "Mo 3.34 6.07 11.09", "Mo 5.58 8.29 11.18", "Mo 1.10 8.30 11.19", "Mo 7.79 10.54 11.46", "Mo 5.70 1.56 12.65", "Mo 7.80 3.78 12.65", "Mo 0.98 1.56 12.65", "Mo 1.12 5.99 12.65", "Mo 5.57 5.99 12.65", "Mo 3.34 8.19 12.65", "Mo 7.79 8.16 12.65", "Mo 3.34 3.73 12.65", "Mo 4.65 10.55 12.65", "Mo 2.06 10.56 12.65", "Mo 7.79 10.54 13.84", "Mo 1.10 8.30 14.12", "Mo 5.58 8.29 14.12", "Mo 3.34 6.07 14.22", "Mo 7.80 6.07 14.22", "Mo 1.13 3.87 14.29", "Mo 5.55 3.88 14.29", "Mo 3.35 1.54 14.33", "Mo 7.80 1.75 14.63", "Mo 1.13 10.77 15.14", "Mo 5.55 10.76 15.15", "Mo 3.34 8.55 15.55", "Mo 7.80 8.49 15.62", "Mo 1.12 6.26 15.77", "Mo 5.56 6.27 15.77", "Mo 3.34 4.04 15.88", "Mo 7.80 4.08 15.92", "Mo 1.12 1.90 16.16", "Mo 5.57 1.90 16.17", "Mo 3.35 10.95 16.62", "Mo 7.79 10.95 16.72", "Mo 1.12 8.72 17.10", "Mo 5.56 8.73 17.11", "Mo 3.34 6.51 17.30", "Mo 7.80 6.50 17.33", "Mo 1.12 4.29 17.50", "Mo 5.56 4.29 17.51", "Mo 3.34 2.09 17.74", "Mo 7.80 2.09 17.78", "Mo 1.12 11.15 18.19", "Mo 5.56 11.15 18.21", "Mo 3.34 8.94 18.63", "Mo 7.80 8.94 18.65", "Mo 1.12 6.73 18.87", "Mo 5.57 6.74 18.89", "Mo 3.35 4.52 19.07", "Mo 7.79 4.52 19.09", "Mo 1.12 2.31 19.31", "Mo 5.57 2.31 19.33", "Mo 3.35 0.11 19.74", "Mo 7.79 0.11 19.76", "Mo 1.12 9.16 20.17", "Mo 5.57 9.16 20.21", "Mo 3.35 6.96 20.45", "Mo 7.79 6.96 20.46", "Mo 1.12 4.75 20.63", "Mo 5.57 4.74 20.65", "Mo 3.35 2.52 20.84", "Mo 7.79 2.53 20.86", "Mo 1.12 0.30 21.23", "Mo 5.57 0.30 21.33", "Mo 3.35 9.35 21.78", "Mo 7.79 9.35 21.79", "Mo 1.11 7.17 22.03", "Mo 5.57 7.21 22.08", "Mo 3.35 4.99 22.18", "Mo 7.79 4.99 22.19", "Mo 1.12 2.76 22.33", "Mo 5.57 2.70 22.40", "Mo 3.36 0.49 22.80", "Mo 7.78 0.48 22.81", "Mo 1.12 9.50 23.33", "Mo 5.57 9.71 23.63", "Mo 3.36 7.38 23.66", "Mo 7.78 7.38 23.67", "Mo 1.11 5.18 23.73", "Mo 5.57 5.18 23.74", "Mo 3.33 2.96 23.83", "Mo 7.81 2.95 23.84", "Mo 1.12 0.71 24.11"]}, "run_times": ["search for the boundary's low forms, on the learned potential NEP89 (in LAMMPS) and the learned potential PET-MAD, 2 runs: 869 to 903 s each on 16 vCPUs (AMD EPYC, Intel Xeon).", "r²SCAN relaxation of the bulk, in our DFT code (1 atoms): 12 s on 16 vCPUs (AMD EPYC).", "r²SCAN relaxation of one form of the boundary, with single points of it and of the perfect crystal, in our DFT code, 4 runs (80 to 82 atoms): 271 to 666 s each on 16 vCPUs (AMD EPYC).", "r²SCAN relaxation of one form of the boundary, with single points of it and of the perfect crystal, in our DFT code, 3 runs (158 to 162 atoms): 608 to 720 s each on 32 vCPUs (AMD EPYC).", "r²SCAN single points of the bicrystal and the perfect crystal, in our DFT code, 2 runs (160 to 162 atoms): 1,328 to 2,685 s each on 32 vCPUs (AMD EPYC).", "search for the weakest cut, on the learned potential PET-MAD (160 atoms): 206 s on 16 vCPUs (AMD EPYC).", "r²SCAN relaxation and single point of the cleaved cell, in our DFT code, 2 runs (160 atoms): 2,915 to 3,229 s each on 32 vCPUs (AMD EPYC).", "PBEsol relaxation of the bulk, in our DFT code (1 atoms): 13 s on 16 vCPUs (AMD EPYC).", "PBEsol single points of the bicrystal and the perfect crystal, in our DFT code (160 atoms): 603 s on 32 vCPUs (Intel Xeon).", "PBEsol single point of the cleaved cell, in our DFT code (160 atoms): 1,273 s on 32 vCPUs (AMD EPYC).", "RPBE relaxation of the bulk, in our DFT code (1 atoms): 13 s on 16 vCPUs (AMD EPYC).", "RPBE single points of the bicrystal and the perfect crystal, in our DFT code (160 atoms): 585 s on 32 vCPUs (AMD EPYC).", "RPBE single point of the cleaved cell, in our DFT code (160 atoms): 1,024 s on 32 vCPUs (Intel Xeon).", "r²SCAN single points of the bicrystal and the perfect crystal, in our DFT code (80 atoms): 870 s on 16 vCPUs (AMD EPYC)."]}